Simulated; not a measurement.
{"formula": "Ti2TaNb", "space_group": "Cmcm", "property": "magnetic ground state among collinear orders", "method": {"name": "r²SCAN", "program": "dft", "known_error": "On metals with no moment on V to Ni or in an f shell in our tests, it told rightly whether a magnet has a net moment or is an antiferromagnet in 4 of 7, gave moments to 7 of 18 that have no magnetic order, and made weak magnets' moments several times too large. Its competing phases and elements may have used any of our builds. Put on one zero, their energies agreed within 0.13 meV per atom in nine of ten, but about one magnetic run in fifty ended in another state."}, "notes": ["The moments are spins alone, and a site's is that within a sphere whose radius is about 0.4 of its atom's shortest bond.", "The values with spin–orbit coupling rest on a further run, with no atom moved and the spins started along c. All the others leave it out.", "The polarisation is averaged over about 0.1 eV.", "r²SCAN can give a metal moments that are too large, or that the real one lacks, and can choose the wrong order."], "caution": "Some of these results are doubtful; see the notes after them.", "structure": {"cell": {"a": 9.525, "b": 8.85, "c": 3.361}, "sites": [["Ti", "8g", 0.2518, 0.1249, 0.25], ["Ta", "4c", 0, 0.3722, 0.25], ["Nb", "4c", 0, 0.8785, 0.25]], "relaxed_in": "r²SCAN", "starting_structure": "a calculated one from the Alexandria database"}, "values": {"magnetic_order": "ferromagnetic", "kind_of_order_is_decided_in_this_method": true, "net_moment_μB_per_formula_unit": 2.06, "magnetisation_T": 0.34, "site_moments_μB": {"Ti": 0.77}, "spin_polarisation_at_fermi_level_percent": 20, "with_spin_orbit": {"sizes_of_spin_moments_μB": {"Ti": 0.78}, "net_spin_moment_μB_per_formula_unit": 2.12}, "without_it_on_the_same_k_points": {"sizes_of_spin_moments_μB": {"Ti": 0.79}, "net_spin_moment_μB_per_formula_unit": 2.14}, "list_of_orders": [{"order": "parallel spins", "energy_meV_per_magnetic_atom": 0}, {"order": "spins opposed in none of the Ti–Ti pairs at 2.78 Å, none at 4.42 Å and half at 4.73 Å", "energy_meV_per_magnetic_atom": 10.3}, {"order": "spins opposed in none of the Ti–Ti pairs at 2.78 Å, none at 4.42 Å and all at 4.73 Å (0.6 μB on Ti)", "energy_meV_per_magnetic_atom": 17.7}, {"order": "spins opposed in half of the Ti–Ti pairs at 2.78 Å, none at 4.42 Å and none at 4.73 Å (0.6 μB on Ti)", "energy_meV_per_magnetic_atom": 27}]}, "ground_state": {"method": "r²SCAN", "program": "dft", "energy_above_hull_meV_per_atom": 60}, "notes_on_the_results": {"notes": ["By their coarse meshes of k-points, the list's energies can be several meV off.", "Another structure of this formula, one from OQMD in space group F-43m, lies 17 meV per atom below the crystal.", "This is the lowest state found from 14 collinear starts. The list's distances and energies, per Ti, are from rougher runs with fewer k-points, on the structure relaxed from parallel spins. With the two compared states relaxed and with the full k-points, the best other state (spins opposed in half of the pairs at 2.78 Å, all at 4.42 Å and none at 4.73 Å) lies 8.5 meV per Ti higher. The list leaves out further states, from +30 up.", "The best other state, which lay at +31 meV per Ti in the rougher runs, has relaxed into a structure that differs from the ground state's by a strain of up to 3.5%. A start with parallel spins that is relaxed from there reaches no clearly lower form."]}}